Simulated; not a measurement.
{"subject": "a clean grain boundary", "material": "Zr (hcp)", "boundary": "(30-34)[1-210] symmetric tilt boundary", "method": "Plane-wave PAW DFT in our DFT code, at 0 K, without vibrations or spin–orbit coupling. The cell is a periodic bicrystal of 84 atoms, with two equivalent boundaries about 16 Å apart. r²SCAN relaxed its atoms (to 0.01 eV/Å, from a shaken start in place of the program's test for saddles) and its third vector, with the other two held at r²SCAN's bulk lattice. The boundary's energy is the bicrystal's excess over the perfect crystal, on the same k-points in the plane. The work of separation is the energy to part one boundary into two faces in the same repeat, so it has no plastic work and no larger reconstruction. The faces are as the cut leaves them, and may keep part of the boundary. r²SCAN relaxed the faces on a coarser mesh, and their energy is on the bicrystal's. The values in PBEsol and RPBE are single points on r²SCAN's structures, scaled evenly to each method's own bulk volume. The bicrystal's mesh has 56 k-points, a Gaussian smearing of 0.15 eV is extrapolated to none, and the smooth cutoff's middle is 450 eV in r²SCAN, 450 eV in PBEsol and 450 eV in RPBE. The search for lower electronic states was on for these energies.", "search": "Potentials only proposed the structures. 2,963 trials, many with annealing, varied the grains' slide and the boundary's number of atoms, in repeats of up to 2 coincidence cells. Most ran on the learned potential NEP89, and the learned potential PET-MAD ranked the best. The first two searches, which were independent, ended on the same energy. r²SCAN relaxed 3 candidates, and this is the lowest that ended soundly, or the simplest within 0.003 J/m² plus 0.7% of it. The cut is the weakest that the potential found among 55 flat and wavy ones, with the two weakest compared in r²SCAN.", "lab_check": "This sort missed its lab check, of clean boundaries in metals. The median of three of our higher-energy boundaries stood for a polycrystal. The energies were measured hot, and ours are at 0 K. Works of separation are unchecked.", "our_tests": "These are of samples from all our crystals. Of 62 boundaries searched again, about three times as long and from other seeds, 4 fell by 3 to 5% in energy and no other by over 1%. In 30, grains 1.7 times as thick changed the energy by 1.3% on average (at most 6.5%), and the excess volume by 0.03 Å (10% of its mean). Relaxing 13 again, with no symmetry and the program's own tolerances and test for saddles, left 12 within 0.5%, while one grain of the other transformed. On six, VASP's r²SCAN was within 3% of our DFT code's in the work of separation, and in the energy within 4%, or 0.003 J/m² for a twin of 0.02.", "doubts": ["In our r²SCAN single points the ω phase lies about 15 meV an atom below hcp, so an ω-like core would be favoured.", "Some of these results are doubtful; see the notes after them."], "geometry": {"relation": "The upper grain is the lower one turned by 180° about the boundary's normal.", "disorientation_deg": 72, "lower_grain's_directions": {"x": "[1-210]", "y": "[20-2-3]"}, "r²SCAN_lattice_constants_A": [3.245, 3.245, 5.154], "in_series": ["symmetric tilt about [1-210], at 108° (the tilt angle, which is 0° on (0001))", "twins by 180° about the boundary's normal"]}, "boundary_energy_J_m2": {"r²SCAN": 0.566, "PBEsol": 0.501, "RPBE": 0.521}, "work_of_separation_J_m2": {"r²SCAN": 2.92, "PBEsol": 3.09, "RPBE": 2.53}, "agreement": "The methods agree on the sign of the boundary's energy, and span 11% of r²SCAN's value. The methods agree on the sign of the work of separation, and span 19% of r²SCAN's value.", "r²SCAN_plain_faces": {"about": "r²SCAN relaxed the perfect crystal's slab, 14 Å thick or more and in its smallest repeat, at the flat cut on this plane that the potential found weakest. Where the grains' planes differ, it's the mean of their two slabs. The work to those faces is the work of that cleaving less the boundary's energy.", "work_of_cleaving_the_perfect_crystal_J_m2": 3.5, "work_of_separation_to_those_faces_J_m2": 2.93}, "r²SCAN_form": {"about": "A bond joins atoms within 3.9 Å. An atom is disturbed if its nearest shells, of twelve or more atoms, lie, as a root mean square, over a tenth of the shortest bond from their places in either grain. A hole's radius is the distance from its middle to the nearest nucleus. Counts are for one boundary.", "excess_volume_A3_per_A2": 0.06, "repeat_in_coincidence_cells": 1, "repeat's_area_A2": 62.0, "the_boundary's_plane_is": "no mirror or glide plane", "disturbed_atoms_per_nm2": 17.7, "net_bonds_missing_per_nm2": 0.0, "bonds_cut_in_separation_per_nm2": 38.7, "shortest_distances_A": {"bicrystal": {"Zr–Zr": 2.83}, "bulk": {"Zr–Zr": 3.19}}, "roomiest_hole's_radius_A": {"bicrystal": 2.29, "bulk": 2.27}}, "r²SCAN_sites": {"about": "The 12 most disturbed of the boundary's unlike sites, and then the bulk's.", "columns": ["element", "height_over_the_boundary_A", "in_each_repeat", "bonds", "shortest_bond_A", "mean_bond_A", "voronoi_volume_A3"], "rows": [["Zr", -2.28, 1, 11, 2.89, 3.12, 22.0], ["Zr", 1.6, 1, 11, 2.91, 3.13, 22.1], ["Zr", 1.61, 1, 13, 3.16, 3.32, 25.0], ["Zr", -2.31, 1, 13, 3.11, 3.32, 24.9], ["Zr", 1.62, 1, 11, 3.06, 3.13, 22.4], ["Zr", -0.13, 1, 11, 2.83, 3.13, 22.2], ["Zr", 0.12, 1, 13, 3.08, 3.34, 25.1], ["Zr", -2.16, 1, 12, 3.06, 3.2, 22.7], ["Zr", -0.55, 1, 12, 2.88, 3.19, 22.5], ["Zr", 1.6, 1, 13, 3.16, 3.34, 25.2], ["Zr", -0.86, 1, 12, 3.06, 3.3, 24.9], ["Zr", 0.39, 1, 12, 2.93, 3.24, 23.8], ["Zr", "bulk", null, 12, 3.19, 3.22, 23.5]]}, "r²SCAN_other_forms": [{"repeat_in_coincidence_cells": 1, "boundary_energy_J_m2": 0.594, "excess_volume_A3_per_A2": 0.06}, {"repeat_in_coincidence_cells": 1, "boundary_energy_J_m2": 0.604, "excess_volume_A3_per_A2": 0.06}], "r²SCAN_structure": {"about": "The relaxed bicrystal, in Cartesian Å. One boundary lies at z = 15.97, and the other at about 0.", "cell": [[3.245, 0.0, 0.0], [0.0, 19.116, 0.0], [0.0, 0.0, 31.936]], "atoms": ["Zr 0.00 10.37 0.12", "Zr 0.00 13.44 0.39", "Zr 1.62 5.11 1.60", "Zr 0.00 18.30 1.60", "Zr 0.00 2.34 1.61", "Zr 1.62 8.19 1.62", "Zr 1.62 15.45 2.60", "Zr 1.62 12.14 2.66", "Zr 0.00 9.75 3.75", "Zr 0.00 6.60 3.81", "Zr 1.62 0.69 3.98", "Zr 1.62 3.82 4.22", "Zr 0.00 17.13 4.77", "Zr 0.00 13.94 4.88", "Zr 1.62 11.44 5.90", "Zr 1.62 8.23 6.00", "Zr 0.00 2.27 6.40", "Zr 0.00 5.49 6.57", "Zr 1.62 18.72 7.06", "Zr 1.62 15.58 7.14", "Zr 0.00 13.07 8.13", "Zr 0.00 9.90 8.22", "Zr 1.62 3.98 8.73", "Zr 1.62 7.21 8.89", "Zr 0.00 1.27 9.32", "Zr 0.00 17.20 9.40", "Zr 1.62 14.69 10.38", "Zr 1.62 11.51 10.47", "Zr 0.00 5.66 11.06", "Zr 0.00 8.83 11.26", "Zr 1.62 2.88 11.53", "Zr 1.62 18.88 11.61", "Zr 0.00 16.46 12.62", "Zr 0.00 13.18 12.66", "Zr 1.62 10.34 13.59", "Zr 1.62 7.24 13.66", "Zr 0.00 4.47 13.69", "Zr 0.00 1.33 13.81", "Zr 1.62 15.12 14.88", "Zr 1.62 18.17 15.11", "Zr 0.00 12.36 15.42", "Zr 1.62 2.95 15.84", "Zr 0.00 8.75 16.09", "Zr 0.00 5.68 16.36", "Zr 1.62 14.01 17.57", "Zr 0.00 0.82 17.57", "Zr 0.00 16.78 17.57", "Zr 1.62 10.93 17.58", "Zr 1.62 3.67 18.57", "Zr 1.62 6.98 18.62", "Zr 0.00 9.37 19.72", "Zr 0.00 12.52 19.78", "Zr 1.62 18.43 19.95", "Zr 1.62 15.30 20.19", "Zr 0.00 1.98 20.74", "Zr 0.00 5.18 20.85", "Zr 1.62 7.68 21.87", "Zr 1.62 10.89 21.96", "Zr 0.00 16.85 22.36", "Zr 0.00 13.63 22.54", "Zr 1.62 0.39 23.03", "Zr 1.62 3.54 23.11", "Zr 0.00 6.04 24.09", "Zr 0.00 9.22 24.19", "Zr 1.62 15.14 24.70", "Zr 1.62 11.90 24.86", "Zr 0.00 17.85 25.29", "Zr 0.00 1.92 25.37", "Zr 1.62 4.42 26.35", "Zr 1.62 7.61 26.44", "Zr 0.00 13.46 27.02", "Zr 0.00 10.29 27.22", "Zr 1.62 16.23 27.50", "Zr 1.62 0.23 27.58", "Zr 0.00 2.66 28.58", "Zr 0.00 5.93 28.63", "Zr 1.62 8.77 29.56", "Zr 1.62 11.88 29.63", "Zr 0.00 14.64 29.66", "Zr 0.00 17.79 29.77", "Zr 1.62 4.00 30.85", "Zr 1.62 0.94 31.08", "Zr 0.00 6.76 31.39", "Zr 1.62 16.17 31.81"]}, "notes_on_the_results": {"doubts": ["The grains are distorted even in their middles (an atom's neighbours lie up to 0.14 Å from their places), so the two boundaries interact. ", "Its other forms may differ from it only in their grains' thickness.", "In r²SCAN and RPBE the cleaved cell is spin-polarised."]}, "run_times": ["search for the boundary's low forms, on the learned potential NEP89 (in LAMMPS) and the learned potential PET-MAD, 2 runs: 927 to 949 s each on 16 vCPUs (AMD EPYC).", "r²SCAN relaxation of the bulk, in our DFT code (2 atoms): 30 s on 16 vCPUs (AMD EPYC).", "r²SCAN relaxation of one form of the boundary, with single points of it and of the perfect crystal, in our DFT code, 3 runs (80 to 88 atoms): 531 to 1,665 s each on 16 vCPUs (Intel Xeon).", "r²SCAN single points of the bicrystal and the perfect crystal, in our DFT code, 3 runs (80 to 88 atoms): 84 to 203 s each on one H100.", "search for the weakest cut, on the learned potential PET-MAD (84 atoms): 72 s on 16 vCPUs (AMD EPYC).", "r²SCAN relaxation and single point of the cleaved cell, in our DFT code, 2 runs (84 atoms): 445 to 594 s each on one H100.", "PBEsol relaxation of the bulk, in our DFT code (2 atoms): 18 s on 16 vCPUs (AMD EPYC).", "PBEsol single points of the bicrystal and the perfect crystal, in our DFT code (84 atoms): 1,308 s on 16 vCPUs (AMD EPYC).", "PBEsol single point of the cleaved cell, in our DFT code (84 atoms): 2,192 s on 16 vCPUs (Intel Xeon).", "RPBE relaxation of the bulk, in our DFT code (2 atoms): 19 s on 16 vCPUs (AMD EPYC).", "RPBE single points of the bicrystal and the perfect crystal, in our DFT code (84 atoms): 2,717 s on 16 vCPUs (Intel Xeon).", "RPBE single point of the cleaved cell, in our DFT code (84 atoms): 2,452 s on 16 vCPUs (AMD EPYC).", "search for the perfect crystal's weakest flat cut, on the learned potential PET-MAD (38 atoms): 17 s on 8 vCPUs (Intel Xeon).", "r²SCAN relaxation and single point of the cleaved cell, in our DFT code (38 atoms): 10,462 s on 16 vCPUs (Intel Xeon)."]}